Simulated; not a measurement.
{"formula": "SrGaSb", "space_group": "Pnma", "property": "band gap", "method": {"name": "HSE06, without phonons or spin–orbit coupling, but for the values that name the coupling", "program": "dft", "known_error": "In our tests HSE06 closed several narrow gaps, of up to 0.3 eV, and an optical one of 0.75 eV. A zero can also be false where the real crystal has a lower symmetry."}, "values": {"band_gap_eV": 0.0, "band_gap_with_spin_orbit_eV": 0.0}, "structure": {"cell": {"a": 8.164, "b": 4.831, "c": 9.177}, "sites": [["Sr", "4c", 0.1118, 0.25, 0.1738], ["Ga", "4c", 0.4934, 0.25, 0.9386], ["Sb", "4c", 0.1699, 0.25, 0.8211]], "relaxed_in": "r²SCAN+rVV10", "starting_structure": "a calculated one from the Alexandria database"}, "ground_state": {"method": "r²SCAN+rVV10", "program": "dft", "energy_above_hull_meV_per_atom": 55, "band_gap_eV": 0.0, "band_gap_with_spin_orbit_eV": 0.0, "magnetic_order": "none"}, "notes_on_the_results": {"notes": ["The valence and conduction bands overlap, by at least 0.17 eV.", "When HSE06 is made self-consistent with spin–orbit coupling, any gap is still under 0.05 eV."]}, "run_times": {"this_property": ["HSE06 single point with band energies (12 atoms, 54 k-points, bands at 12 k-points): 43 s on 16 vCPUs (Intel Xeon).", "HSE06+SOC single point with band energies (12 atoms, 54 k-points, bands at 3 k-points): 6.9 min on 16 vCPUs (Intel Xeon).", "Together these used 2.0 vCPU-hours."]}}